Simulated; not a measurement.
{"formula": "BaYCr2O8", "space_group": "C2", "property": "Bader charges", "method": {"name": "r²SCAN+U (U = 1 eV on Cr), with Bader's analysis of the density", "program": "our DFT code", "known_error": "In our tests on over 100 crystals, our DFT code's and VASP's mean charges of an element differed by 0.01 e in the median, and by about 0.3 e at most, in perchlorates, where our DFT code's match a calculation with all the electrons."}, "notes": ["Sites are numbered by element in the order of the structure's list, and are given only where an element's atoms differ by 0.05 e or more.", "A Bader charge is not an oxidation state: in a salt it's usually smaller, and in an alloy it also counts how the atoms share the space.", "Our own script averages the atoms' charges, and gives any maximum of the density on a bond between two like atoms of a non-metal or metalloid to those atoms.", "The remaining notes are on the crystal's structure and ground state.", "r²SCAN+U can choose the wrong magnetic order, or give one to a crystal that really has none.", "With a U, an order of the d orbitals can distort a crystal far more than it really does."], "values": {"mean_charges_e": {"Ba": 1.69, "Y": 2.31, "Cr": 2.17, "O": -1.04}, "charges_of_unlike_sites_e": {"Cr1": 2.12, "Cr2": 2.21, "O1": -0.98, "O2": -0.87, "O3": -1.14, "O4": -1.02, "O5": -1.16, "O6": -1.01, "O7": -1.15, "O8": -1.01}, "mean_basin_volumes_Å3": {"Ba": 24.7, "Y": 13.1, "Cr": 7.5, "O": 18.1}}, "structure": {"cell": {"a": 17.82, "b": 5.642, "c": 9.703, "beta": 122.14}, "sites": [["Ba", "2a", 0, 0, 0], ["Ba", "2b", 0, 0.3809, 0.5], ["Y", "4c", 0.2459, 0.4455, 0.7592], ["Cr", "4c", 0.1118, 0.9321, 0.7808], ["Cr", "4c", 0.12, 0.4662, 0.2852], ["O", "4c", 0.0052, 0.9899, 0.6834], ["O", "4c", 0.0136, 0.4422, 0.1753], ["O", "4c", 0.138, 0.6682, 0.7336], ["O", "4c", 0.148, 0.7263, 0.2478], ["O", "4c", 0.1503, 0.94, 0.9844], ["O", "4c", 0.1531, 0.4491, 0.479], ["O", "4c", 0.1577, 0.1574, 0.7312], ["O", "4c", 0.1628, 0.2468, 0.236]], "relaxed_in": "r²SCAN+U (U = 1 eV on Cr)", "starting_structure": "a calculated one from the Alexandria database"}, "ground_state": {"method": "r²SCAN+U", "program": "our DFT code", "energy_above_hull_meV_per_atom": 87, "magnetic_order": "antiferromagnetic", "kind_of_order_is_decided_in_this_method": false}, "notes_on_the_results": {"notes": ["The basins leave out 4% of the cell, where the density is under 0.001 electrons per bohr³.", "The remaining notes are on the crystal's structure and ground state.", "The crystal's relaxation began in space group P-3m1 with 12 atoms in the primitive cell, and didn't keep that symmetry.", "Against the structure on which the magnetic orders were first compared, the lowest one's relaxation shifts atoms by up to 0.41 Å.", "In our tests on oxides of tetravalent or pentavalent Cr, so narrow a gap in r²SCAN with a U was typically a quarter of HSE06's. So it may be several times too narrow, though the only one that we could set against measurement was too wide."]}, "run_times": {"this_property": ["Our DFT code, r²SCAN+U single point with Bader charges (48 atoms, 144 k-points, spin-polarised): 17 min on 16 vCPUs (AMD EPYC)."]}}